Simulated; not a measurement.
{"formula": "C6H6CuN8O4", "space_group": "P2_1/c", "property": "one free layer's structure and bands, and the energy to peel it off the crystal", "method": {"name": "r²SCAN+rVV10, with HSE06 for the gap that is marked so", "program": "dft", "known_error": "Layers with moments or a Hubbard U are all but untested against measurement, and in our tests of r²SCAN+rVV10 on others its exfoliation energies lay within the wide scatter of measurements for three crystals and 35% under the one measurement for a fourth, the gaps of 11 monolayers were on average a fifth narrower than tunnelling spectra give on a substrate (which itself narrows them), and the ionisation energies of three dichalcogenides were within 0.15 eV of the usual values on a substrate, so that with the narrow gaps their affinities came out 0.4 to 0.6 eV too large, while wide-gap BN's ionisation energy was 1.5 eV too small. Those tests were all without HSE06."}, "notes": ["Energies are for each Å² that the layer has in the crystal.", "The layer's values leave out spin–orbit coupling.", "The free layer keeps the order of spins that it has within the crystal, and no other was tried.", "The shortest contact between the crystal's layers is O–H.", "The layer was relaxed with about 14 Å of vacuum between its images, keeping its symmetry, and wasn't tested for distortions or unstable vibrations.", "The space group and the ground state are the bulk crystal's, as are the sizes of the errors in the later notes, though their warnings about the method hold for the layer too.", "The remaining notes are on the crystal's structure and ground state.", "Without a U, the gap in r²SCAN+rVV10 of a compound with moments on an open d shell can be several times too narrow.", "r²SCAN+rVV10 can choose the wrong magnetic order, or give one to a crystal that really has none."], "caution": "Some of these results are doubtful; see the notes after them.", "structure": {"free_layer": {"layer_group_in_its_standard_setting": "p2_1/b11", "cell": {"a": 12.434, "b": 10.036, "gamma": 90.0}, "columns": ["element", "x", "y", "height_Å", "moment_within_its_sphere_μB"], "atoms": [["Cu", 0.0, 0.0, 0.0, 0.66], ["Cu", 0.5, 0.5, 0.0, 0.66], ["C", 0.4141, 0.8765, -1.208, 0.0], ["C", 0.9141, 0.6235, -1.208, 0.0], ["C", 0.217, 0.9046, -0.756, 0.0], ["C", 0.717, 0.5954, -0.756, 0.0], ["C", 0.4497, 0.7591, -0.321, 0.0], ["C", 0.9497, 0.7409, -0.321, 0.0], ["C", 0.0503, 0.2591, 0.321, 0.0], ["C", 0.5503, 0.2409, 0.321, 0.0], ["C", 0.283, 0.4046, 0.756, 0.0], ["C", 0.783, 0.0954, 0.756, 0.0], ["C", 0.0859, 0.3765, 1.208, 0.0], ["C", 0.5859, 0.1235, 1.208, 0.0], ["O", 0.4944, 0.665, -0.995, 0.07], ["O", 0.9944, 0.835, -0.995, 0.07], ["O", 0.0665, 0.2619, -0.884, 0.0], ["O", 0.5665, 0.2381, -0.884, 0.0], ["O", 0.4335, 0.7619, 0.884, 0.0], ["O", 0.9335, 0.7381, 0.884, 0.0], ["O", 0.0056, 0.165, 0.995, 0.07], ["O", 0.5056, 0.335, 0.995, 0.07], ["N", 0.3197, 0.9408, -0.655, 0.0], ["N", 0.8197, 0.5592, -0.655, 0.0], ["N", 0.2704, 0.5763, -0.518, 0.0], ["N", 0.7704, 0.9237, -0.518, 0.0], ["N", 0.1741, 0.5476, -0.157, 0.0], ["N", 0.6741, 0.9524, -0.157, 0.0], ["N", 0.1597, 0.9889, -0.037, 0.04], ["N", 0.6597, 0.5111, -0.037, 0.04], ["N", 0.3403, 0.4889, 0.037, 0.04], ["N", 0.8403, 0.0111, 0.037, 0.04], ["N", 0.3259, 0.0476, 0.157, 0.0], ["N", 0.8259, 0.4524, 0.157, 0.0], ["N", 0.2296, 0.0763, 0.518, 0.0], ["N", 0.7296, 0.4237, 0.518, 0.0], ["N", 0.1803, 0.4408, 0.655, 0.0], ["N", 0.6803, 0.0592, 0.655, 0.0], ["H", 0.3952, 0.8421, -2.211, 0.0], ["H", 0.8952, 0.6579, -2.211, 0.0], ["H", 0.1864, 0.8216, -1.32, 0.0], ["H", 0.6864, 0.6784, -1.32, 0.0], ["H", 0.4782, 0.9506, -1.257, 0.0], ["H", 0.9782, 0.5494, -1.257, 0.0], ["H", 0.0218, 0.4506, 1.257, 0.0], ["H", 0.5218, 0.0494, 1.257, 0.0], ["H", 0.3136, 0.3216, 1.32, 0.0], ["H", 0.8136, 0.1784, 1.32, 0.0], ["H", 0.1048, 0.3421, 2.211, 0.0], ["H", 0.6048, 0.1579, 2.211, 0.0]], "relaxed_in": "r²SCAN+rVV10"}, "bulk_crystal": {"cell": {"a": 4.682, "b": 11.796, "c": 9.11, "beta": 101.73}, "sites": [["Cu", "2a", 0, 0, 0], ["C", "4e", 0.1835, 0.2188, 0.0435], ["C", "4e", 0.3212, 0.1718, 0.4986], ["C", "4e", 0.3282, 0.6119, 0.7704], ["O", "4e", 0.0827, 0.2154, 0.1582], ["O", "4e", 0.1822, 0.1385, 0.9498], ["N", "4e", 0.2768, 0.0108, 0.6654], ["N", "4e", 0.3237, 0.5303, 0.6709], ["N", "4e", 0.4271, 0.1001, 0.6273], ["N", "4e", 0.4294, 0.5309, 0.2868], ["H", "4e", 0.1612, 0.6752, 0.7738], ["H", "4e", 0.1579, 0.1246, 0.4194], ["H", "4e", 0.5019, 0.1917, 0.4443]], "relaxed_in": "r²SCAN+rVV10", "starting_structure": "a measured one from the Crystallography Open Database"}}, "values": {"exfoliation_energy_meV_per_Å2": null, "layer_band_gap_eV": null, "layer_spacing_in_the_crystal_Å": 3.58, "shortest_contact_between_layers_Å": 1.91}, "ground_state": {"method": "r²SCAN+rVV10", "program": "dft", "energy_above_hull_meV_per_atom": 303, "magnetic_order": "ferromagnetic", "kind_of_order_is_decided_in_this_method": false}, "notes_on_the_results": {"notes": ["The state of the free layer is in doubt, since its cell was still changing at our limit on its steps. So the relaxed layer's figures are unreliable, and none is given as a value. Its structure is given as its runs left it.", "The layer changes its shape when it's freed, with atoms moving by up to 0.8 Å.", "The edges of the layer's gap belong to opposite spins.", "Where the edges lie is less sure than the gap, since other valleys may come close.", "In HSE06, by the DFT code, at the same positions and without spin–orbit coupling, the layer's gap is 4.18 eV. The crystal's gap in HSE06 is 4.23 eV.", "The remaining notes are on the crystal's structure and ground state.", "The magnetic order is undecided, since the lowest states are too close to rank with confidence."]}, "run_times": {"this_property": ["r²SCAN+rVV10 single point, 12 runs (50 atoms, spin-polarised): from 18 s (32 k-points) to 32 s (6 k-points, cell with vacuum) on 16 vCPUs (AMD EPYC), summing to 4.7 min.", "r²SCAN+rVV10 relaxation in a fixed cell, 13 runs (50 atoms, spin-polarised): from 65 s (4 k-points, cell with vacuum, 10 steps) to 2.8 min (4 k-points, cell with vacuum, 15 steps) on 16 vCPUs (AMD EPYC), summing to 18 min.", "r²SCAN+rVV10 single point with band energies, 2 runs (50 atoms, 6 k-points, spin-polarised, cell with vacuum): 70 s (bands at 23 k-points) and 87 s (bands at 27 k-points) on 16 vCPUs (AMD EPYC).", "HSE06 single point with band energies (50 atoms, 4 k-points, bands at 1 k-point, spin-polarised, cell with vacuum): 2.0 min on 32 vCPUs (AMD EPYC).", "HSE06 single point with band energies (50 atoms, 20 k-points, bands at 2 k-points, spin-polarised): 65 s on 16 vCPUs (AMD EPYC).", "Together these used 8.2 vCPU-hours."]}}